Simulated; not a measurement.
{"material": "amorphous B₃₇N₂₅Si₂₂H₁₆ at 2.419 g/cm³", "family": "covalent amorphous films", "design": {"base": "B", "second": "H", "second_percent": 16, "third": "N", "third_percent": 25, "fourth": "Si", "fourth_percent": 22, "packing": 92}, "nominal_atomic_percent": {"B": 37.0, "H": 16.0, "N": 25.0, "Si": 22.0}, "method": "One cell of this glass, which learned potentials quenched from the melt and DFT then relaxed. One cell's values scatter about the glass's. Springs hindered gas molecules from forming while it was hot, and where there is Si they also hinder any O from bonding to C or H. The density is an input. So fast a quench leaves far more dangling bonds than a real film has, and the composition may really crystallise or unmix. VASP then calculated the cells in r²SCAN+rVV10 at one k-point, without spin. A cell counts as relaxed if no force is over 0.15 eV/Å. A learned potential proposes how the ions follow a strain or a field, and directions in which it slides are pinned. That can leave one cell's modulus a fifth too high. The moduli are Voigt's averages, an upper bound. Neighbours are counted within 0.4 Å of the sum of their covalent radii but not across four-membered rings, and their means are over the atoms other than hydrogen. The mean bond length averages each kind of bond's median, and leaves out bonds to hydrogen. The formation energy is from the elements' crystals and molecules, whose runs had their own cutoff and k-meshes, with no correction. The electrons' responses are plain r²SCAN's. The spectrum is of independent electrons on a finer mesh, with the empty bands raised by HSE06's shift. The index is at 633 nm, from ε∞ in a finite field, with that spectrum's dispersion. A defect's absorption can pull a cell's index below √ε∞.", "check_against_measurements": {"summary": "Against measurements on deposited films, at their measured densities, this method's mean error, and its root-mean-square error in a change, were: Young's modulus 15% high and 31% (9 cases, and 4 with no value); index 31% high and 76% (10 cases, and 7 with no value); dielectric constant κ 4% low and 23% (13 cases, and 1 with no value). Over amorphous materials of all sorts, they were 1% high and 2% for 50 bond lengths, and 1% high and 13% for 53 coordination numbers. The index did no better than predicting no change. No formation energy or thermal conductivity was compared.", "properties": {"Young's modulus": {"bar": "missed, with an error in a change of 31%, against a bar of 22% and 143% for predicting no change", "least_change_taken_as_resolved": "37%"}, "dielectric constant κ": {"bar": "missed, with an error in a change of 23%, against a bar of 15% and 40% for predicting no change", "least_change_taken_as_resolved": "27%"}, "mean bond length": {"bar": "missed, with an error in a change of 2.7% among films, against a bar of 2% and 22% for predicting no change", "least_change_taken_as_resolved": "4%"}, "mean coordination number": {"bar": "missed, with an error in a change of 13% (15% among films), against a bar of 10% and 69% for predicting no change", "least_change_taken_as_resolved": "17%"}}, "failed": {"refractive index": "an error in a change of 76%, against a bar of 3.5% and 18% for predicting no change"}}, "atoms_in_the_cell": {"B": 43, "H": 18, "N": 29, "Si": 25}, "density_g_per_cm3": 2.419, "youngs_modulus_gpa": 188.015, "mean_coordination": 3.959, "mean_bond_length_angstrom": 1.772, "formation_energy_ev_per_atom": -0.357, "pressure_gpa": 4.602, "bulk_modulus_gpa": 123.677, "shear_modulus_gpa": 75.409, "failures": [], "structure_from_the_learned_potential": {"cubic_cell_side_angstrom": 10.299, "positions_angstrom": {"B": [[6.653, 0.982, 7.186], [5.632, 7.515, 5.223], [9.841, 4.327, 0.053], [7.158, 10.065, 6.091], [6.224, 1.277, 0.394], [2.912, 3.008, 2.687], [6.298, 9.21, 4.802], [9.49, 7.866, 5.354], [9.723, 7.908, 1.178], [8.212, 3.411, 2.529], [1.688, 3.008, 0.51], [8.865, 9.486, 6.054], [7.354, 9.656, 1.902], [8.735, 7.605, 6.849], [7.615, 6.169, 6.76], [7.706, 9.115, 7.363], [9.252, 8.945, 4.115], [7.164, 7.549, 7.704], [8.887, 8.963, 2.149], [4.495, 3.0, 4.587], [2.758, 1.854, 8.934], [1.012, 6.587, 3.691], [2.636, 4.75, 4.379], [8.433, 6.394, 5.269], [0.144, 9.528, 1.657], [6.694, 3.388, 4.427], [6.544, 5.972, 5.358], [9.543, 6.508, 2.037], [1.388, 2.505, 7.249], [3.139, 4.104, 9.134], [2.882, 8.659, 6.512], [5.644, 4.369, 5.401], [5.95, 6.757, 6.76], [3.685, 1.399, 0.931], [7.71, 8.906, 3.404], [6.126, 8.573, 6.599], [9.118, 3.166, 4.801], [0.499, 8.078, 4.31], [5.192, 4.982, 0.116], [7.172, 3.091, 6.687], [7.993, 10.113, 4.615], [3.079, 4.145, 6.637], [0.702, 4.846, 6.979]], "H": [[7.249, 1.86, 0.347], [4.494, 7.453, 4.865], [6.805, 0.375, 2.233], [2.023, 6.056, 10.147], [4.451, 5.582, 3.556], [5.188, 9.044, 7.1], [9.91, 4.533, 7.311], [7.959, 5.234, 7.406], [8.369, 4.187, 8.978], [8.046, 0.905, 4.15], [9.081, 1.756, 1.808], [8.286, 3.728, 1.389], [3.436, 4.3, 0.855], [9.164, 5.495, 5.023], [8.4, 6.117, 2.226], [10.057, 2.982, 5.475], [2.095, 1.854, 4.884], [8.237, 8.694, 9.987]], "N": [[4.606, 1.642, 5.121], [2.653, 1.711, 7.487], [1.996, 3.865, 3.397], [6.134, 10.232, 9.921], [5.968, 3.862, 6.797], [3.273, 9.929, 5.75], [9.102, 3.609, 9.379], [2.096, 6.068, 4.522], [0.321, 5.842, 2.723], [3.766, 4.182, 5.308], [3.671, 4.53, 7.863], [2.614, 2.38, 1.429], [5.24, 0.923, 7.66], [8.946, 0.739, 9.643], [1.637, 3.807, 6.676], [5.949, 5.471, 9.325], [7.56, 2.062, 7.68], [1.074, 6.222, 7.035], [5.711, 4.827, 1.453], [7.78, 3.16, 5.344], [2.09, 3.082, 9.394], [0.539, 3.745, 0.964], [0.099, 1.872, 7.512], [3.464, 0.99, 9.8], [3.846, 4.552, 10.273], [4.257, 3.024, 3.15], [5.151, 1.924, 0.988], [6.916, 3.116, 3.052], [9.35, 3.454, 3.395]], "Si": [[3.512, 8.394, 8.336], [1.699, 0.44, 5.054], [7.053, 6.842, 9.573], [0.123, 0.293, 6.7], [9.347, 6.404, 10.077], [1.201, 9.178, 8.139], [4.623, 0.007, 4.373], [1.72, 7.227, 5.784], [0.009, 7.189, 8.03], [4.239, 7.935, 1.59], [1.371, 9.528, 3.187], [7.089, 7.064, 3.743], [3.531, 10.004, 2.356], [0.955, 8.802, 0.081], [5.526, 3.217, 2.069], [5.314, 5.164, 7.752], [9.059, 2.088, 8.551], [7.81, 9.853, 9.168], [0.465, 4.152, 2.661], [4.641, 0.025, 8.99], [3.956, 1.104, 6.583], [5.356, 6.131, 2.534], [6.228, 8.636, 0.663], [2.708, 7.358, 10.266], [9.093, 0.506, 1.073]]}}, "structure_relaxed_by_dft": {"cubic_cell_side_angstrom": 10.299, "positions_angstrom": {"B": [[6.652, 1.029, 7.187], [5.678, 7.521, 5.178], [9.897, 4.372, 0.077], [7.167, 10.126, 6.099], [6.222, 1.273, 0.378], [2.929, 2.991, 2.713], [6.346, 9.258, 4.705], [9.541, 7.96, 5.529], [9.597, 7.833, 1.307], [8.217, 3.378, 2.557], [1.697, 3.012, 0.548], [8.874, 9.641, 5.982], [7.207, 9.711, 1.954], [8.698, 7.429, 6.863], [7.578, 6.106, 6.79], [7.74, 9.098, 7.278], [9.235, 9.031, 4.341], [7.157, 7.556, 7.688], [8.673, 9.03, 1.86], [4.582, 2.999, 4.573], [2.752, 1.864, 8.94], [1.058, 6.579, 3.748], [2.688, 4.738, 4.39], [8.465, 6.38, 5.366], [0.06, 9.454, 1.665], [6.661, 3.419, 4.432], [6.548, 5.967, 5.342], [9.532, 6.397, 2.114], [1.405, 2.518, 7.229], [3.128, 4.12, 9.158], [2.958, 8.652, 6.443], [5.553, 4.403, 5.407], [5.938, 6.775, 6.732], [3.675, 1.412, 0.922], [7.777, 8.975, 3.424], [6.163, 8.578, 6.523], [9.074, 3.084, 4.828], [0.436, 8.051, 4.38], [5.198, 4.993, 0.117], [7.131, 3.141, 6.702], [7.906, 10.243, 4.587], [3.09, 4.149, 6.642], [0.708, 4.816, 6.923]], "H": [[7.226, 1.895, 0.315], [4.535, 7.498, 4.802], [6.725, 0.48, 2.178], [2.024, 5.976, 10.013], [4.545, 5.6, 3.547], [5.222, 9.09, 6.993], [9.891, 4.504, 7.171], [7.839, 5.186, 7.495], [8.46, 4.272, 8.954], [7.964, 1.012, 4.074], [9.194, 1.754, 1.773], [8.316, 3.587, 1.396], [3.466, 4.269, 0.881], [9.268, 5.536, 5.126], [8.488, 5.765, 2.102], [9.983, 2.768, 5.5], [2.132, 1.88, 4.896], [8.31, 8.698, 9.876]], "N": [[4.629, 1.634, 5.106], [2.667, 1.736, 7.488], [2.024, 3.837, 3.45], [6.151, 10.213, 9.917], [5.912, 3.88, 6.796], [3.284, 9.946, 5.726], [9.159, 3.667, 9.386], [2.164, 6.063, 4.542], [0.339, 5.818, 2.808], [3.832, 4.213, 5.323], [3.64, 4.561, 7.883], [2.608, 2.357, 1.462], [5.243, 0.951, 7.674], [8.923, 0.765, 9.601], [1.65, 3.798, 6.617], [5.928, 5.528, 9.329], [7.54, 2.129, 7.708], [1.102, 6.191, 7.058], [5.758, 4.822, 1.432], [7.737, 3.181, 5.362], [2.091, 3.089, 9.424], [0.555, 3.762, 1.009], [0.123, 1.894, 7.54], [3.44, 0.98, 9.804], [3.855, 4.555, 10.295], [4.28, 3.03, 3.148], [5.141, 1.911, 0.981], [6.911, 3.121, 3.063], [9.352, 3.417, 3.438]], "Si": [[3.472, 8.419, 8.319], [1.692, 0.482, 5.045], [7.052, 6.881, 9.569], [0.16, 0.319, 6.752], [9.359, 6.446, 10.1], [1.161, 9.193, 8.224], [4.62, 0.004, 4.35], [1.771, 7.182, 5.815], [0.021, 7.151, 8.025], [4.204, 7.875, 1.559], [1.241, 9.558, 3.21], [7.194, 7.083, 3.756], [3.451, 9.907, 2.379], [0.846, 8.612, 0.121], [5.538, 3.213, 2.051], [5.276, 5.192, 7.761], [9.051, 2.147, 8.543], [7.813, 9.844, 9.107], [0.481, 4.115, 2.731], [4.638, 0.039, 8.991], [3.969, 1.129, 6.578], [5.44, 6.131, 2.515], [6.173, 8.621, 0.672], [2.692, 7.276, 10.213], [9.147, 0.525, 1.002]]}}, "run_times": ["melt and quenches on learned NEPs in LAMMPS, and an anneal on PET-MAD-S 1.6, 6 runs (113 to 115 atoms): 4,989 to 7,455 s each on 4 vCPUs (AMD EPYC).", "r²SCAN+rVV10 relaxation in VASP, 4 runs (113 to 115 atoms): 482 to 750 s each on 16 vCPUs (AMD EPYC).", "r²SCAN response to a field in VASP, 3 runs (113 atoms): 860 to 1,927 s each on 16 vCPUs (AMD EPYC).", "r²SCAN+rVV10 force constants in VASP, 3 runs (113 atoms): 434 to 975 s each on 16 vCPUs (AMD EPYC, Intel Xeon).", "r²SCAN+rVV10 elastic constants in VASP, 4 runs (113 to 115 atoms): 832 to 1,212 s each on 16 vCPUs (AMD EPYC).", "HSE06 levels in VASP, 3 runs (113 atoms): 85 to 120 s each on 16 vCPUs (AMD EPYC).", "r²SCAN optical spectrum in VASP, 3 runs (113 atoms): 278 to 470 s each on 16 vCPUs (AMD EPYC)."]}